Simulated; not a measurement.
{"material": "amorphous Sb₂₇Ge₅Te₅₆S₁₂", "nominal_atomic_percent": {"Ge": 5.0, "S": 12.0, "Sb": 27.0, "Te": 56.0}, "how_its_cells_were_made": "A learned potential (a NEP) cooled 6 melts of about 100 atoms (starting temperature 1200 K) at 0.7 K/ps, under 0.3 GPa, and another, PET-MAD, annealed them. VASP, in r²SCAN+rVV10 without spin, then relaxed each glass's atoms and volume at 0 K. The melts were cooled under a load, which was chosen to bring six trial glasses near their measured densities. So fast a quench leaves more disorder than a real glass has, and the composition may really crystallise or unmix.", "cell": "Number 3 of 6. One cell's values scatter about the glass's.", "atoms_in_the_cell": {"Ge": 5, "S": 12, "Sb": 26, "Te": 55}, "structure": {"method": "A learned potential's quench, last relaxed in r²SCAN+rVV10 by our DFT code.", "cubic_cell_side_angstrom": 14.957, "positions_angstrom": {"Ge": [[3.57, 0.8, 10.09], [1.48, 13.8, 8.06], [9.89, 14.45, 1.26], [0.46, 10.98, 6.27], [8.59, 11.08, 5.57]], "S": [[13.36, 11.44, 7.03], [1.72, 0.66, 4.25], [1.08, 4.26, 14.91], [4.55, 13.94, 11.04], [3.11, 0.36, 7.93], [3.58, 10.05, 1.18], [5.87, 7.19, 1.56], [10.1, 10.34, 7.11], [1.73, 12.8, 6.07], [1.88, 12.12, 9.47], [1.73, 4.04, 11.31], [1.5, 9.43, 7.49]], "Sb": [[14.33, 2.12, 9.47], [4.71, 11.94, 0.02], [2.22, 12.91, 11.83], [12.17, 12.88, 0.88], [9.19, 12.91, 8.74], [6.29, 4.54, 3.19], [11.07, 5.69, 8.59], [1.16, 7.62, 5.8], [11.65, 14.41, 5.14], [12.44, 2.2, 0.57], [4.96, 11.3, 9.59], [4.87, 10.4, 5.68], [14.1, 5.75, 14.46], [3.11, 2.62, 4.75], [12.54, 5.95, 4.44], [0.2, 1.43, 2.48], [7.96, 7.5, 0.21], [2.36, 5.55, 1.65], [10.87, 14.21, 12.0], [7.18, 14.78, 1.86], [7.05, 13.16, 12.55], [7.78, 8.52, 8.47], [0.38, 5.67, 10.05], [12.13, 9.87, 5.53], [4.2, 7.99, 14.86], [4.0, 4.95, 10.8]], "Te": [[4.96, 5.69, 5.4], [8.99, 5.99, 6.57], [11.58, 8.7, 1.39], [9.88, 1.5, 14.33], [3.62, 7.88, 4.23], [14.05, 13.69, 2.83], [2.36, 5.76, 8.05], [0.12, 7.6, 1.55], [13.98, 14.56, 8.36], [13.5, 2.08, 5.31], [1.04, 7.51, 12.11], [11.23, 4.0, 11.62], [9.75, 0.36, 7.08], [8.06, 14.89, 10.51], [7.63, 10.61, 10.43], [5.32, 2.67, 9.76], [1.91, 0.73, 0.25], [5.36, 0.68, 4.91], [0.87, 4.63, 3.84], [12.43, 9.21, 13.7], [8.22, 3.41, 0.85], [2.15, 12.99, 0.78], [11.31, 3.77, 5.74], [9.99, 7.26, 4.26], [13.37, 14.19, 13.64], [11.35, 2.04, 9.56], [4.51, 4.36, 13.63], [9.06, 9.87, 1.43], [13.57, 3.09, 12.93], [14.26, 9.14, 10.78], [7.03, 2.8, 5.36], [11.93, 4.86, 1.27], [7.13, 9.13, 4.62], [6.36, 12.15, 2.31], [8.64, 4.29, 9.53], [0.22, 9.87, 3.98], [1.48, 0.87, 11.59], [6.05, 0.25, 14.27], [9.52, 12.32, 13.68], [3.6, 10.26, 11.84], [10.65, 8.22, 10.03], [4.18, 2.98, 2.08], [0.29, 3.5, 7.05], [10.61, 1.27, 3.16], [7.06, 6.41, 10.39], [6.76, 12.59, 6.59], [14.36, 11.61, 12.26], [10.24, 7.41, 12.63], [13.05, 7.48, 6.96], [11.59, 12.24, 10.16], [6.36, 8.92, 13.31], [10.19, 12.18, 3.8], [0.2, 9.89, 14.65], [7.25, 4.62, 13.5], [4.85, 8.78, 8.06]]}}, "density": {"method": "The volume that VASP's r²SCAN+rVV10 gave after the learned potential's quench.", "known_error": "It was about 4% under the measured density in 32 chalcogenide glasses and films.", "g_per_cm3": 5.42}, "thermal_conductivity": {"method": "Calculated by the harmonic theory of Allen and Feldman, in r²SCAN+rVV10 without spin, by our plane-wave PAW DFT code. That relaxed the cell's atoms again at its volume, to 0.003 eV/Å, and found its force constants by perturbation theory, at 300 eV and Γ. They were interpolated to 4×4×4 wavevectors. The long-ranged forces of the Born charges are left out in this cell, where the filled and empty levels at that k-point, which may be a defect's, lie within 0.5 eV, and the levels there are smeared by 0.05 eV. A mode's diffusivity sums its couplings to the others by the heat flux, and we gave that sum's delta function a Gaussian's standard deviation of 0.3 meV, which is four spacings of the lower half of the modes. The modes have Bose–Einstein statistics, and the structure is frozen at every temperature. Anharmonicity, the long free paths of sound waves, any electrons' heat and a film's interfaces are left out.", "known_error": "It usually reads low, and it failed its check on changes. For about 35 chalcogenide glasses and films at room temperature, it gave a median of about 0.75 of the measured value, and 0.6 to 1.15 for eight in ten. Most bulk selenides read about 0.7, as did Ge₂Sb₂Te₅, the best-measured film, while one laboratory's films and two Te-rich glasses mostly read high. It followed the changes among bulk Ge–Ga–Se glasses, but among like tellurides it did worse than assuming none. Other temperatures are unchecked, and many such glasses soften or crystallise below 600 K.", "at_300_k_w_per_m_k": 0.147, "along_x_y_and_z_at_300_k_w_per_m_k": [0.145, 0.155, 0.141], "by_temperature_w_per_m_k": {"100 K": 0.138, "150 K": 0.143, "200 K": 0.145, "250 K": 0.146, "300 K": 0.147, "400 K": 0.147, "500 K": 0.148, "600 K": 0.148}}, "run_times": ["r²SCAN+rVV10 relaxation, perturbation theory and Allen–Feldman sums in our DFT code (98 atoms): 976 s on 16 vCPUs (AMD EPYC)."]}